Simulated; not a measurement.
{"formula": "C15H16BrNO4", "space_group": "P2_1", "property": "effective masses", "method": {"name": "r²SCAN+rVV10 without spin–orbit coupling or phonons, as the bare bands' conductivity masses, averaged over each edge's carriers at 300 K", "program": "The DFT code and BoltzTraP2 26.3.1"}, "notes": ["A carrier's mass is the harmonic mean over directions.", "The distance to the next band is the least at one k-point, among the states within 0.1 eV of the edge.", "A density-of-states mass gives the effective density of states at 300 K, and can lie under the conductivity mass where a band isn't parabolic.", "Values are capped at 50 mₑ. A heavier mass is only rough, and the interpolation's noise can make it far too light.", "Coordinates of k are in the reciprocal axes of the conventional cell.", "The remaining notes are on the crystal's structure and ground state.", "In a crystal of molecules, the gap in r²SCAN+rVV10 was typically 35 to 45% narrower than by G₀W₀ in our tests."], "structure": {"cell": {"a": 5.278, "b": 10.497, "c": 12.981, "beta": 99.67}, "sites": [["C", "2a", 0.0099, 0.0002, 0.4034], ["C", "2a", 0.0002, 0.4189, 0.501], ["C", "2a", 0.0774, -0.0001, 0.5977], ["C", "2a", 0.086, 0.5132, 0.8425], ["C", "2a", 0.0873, 0.3591, 0.2657], ["C", "2a", 0.1449, 0.9218, 0.6996], ["C", "2a", 0.1252, 0.5797, 0.9364], ["C", "2a", 0.1159, 0.6067, 0.4018], ["C", "2a", 0.2514, 0.5322, 0.7714], ["C", "2a", 0.2673, 0.3569, 0.5236], ["C", "2a", 0.2949, 0.9993, 0.7892], ["C", "2a", 0.3288, 0.6651, 0.9561], ["C", "2a", 0.3688, 0.3877, 0.6361], ["C", "2a", 0.4597, 0.6146, 0.7928], ["C", "2a", 0.4989, 0.6816, 0.8863], ["H", "2a", -0.0035, 0.5665, 0.9923], ["H", "2a", 0.0738, 0.9478, 0.1758], ["H", "2a", 0.0233, 0.303, 0.1952], ["H", "2a", 0.1471, 0.845, 0.4994], ["H", "2a", 0.17, 0.0653, 0.8218], ["H", "2a", 0.1882, 0.2945, 0.3242], ["H", "2a", 0.2179, 0.7433, 0.3226], ["H", "2a", 0.2557, 0.0487, 0.5868], ["H", "2a", 0.2214, 0.4313, 0.2465], ["H", "2a", 0.272, 0.8458, 0.6801], ["H", "2a", 0.2701, 0.2545, 0.51], ["H", "2a", 0.3832, 0.9357, 0.8517], ["H", "2a", 0.3421, 0.2476, 0.096], ["H", "2a", 0.4008, 0.3998, 0.4777], ["H", "2a", 0.4468, 0.056, 0.7639], ["H", "2a", 0.4119, 0.1264, 0.2635], ["O", "2a", 0.076, 0.6792, 0.317], ["O", "2a", 0.1708, 0.0782, 0.3919], ["O", "2a", 0.2883, 0.6277, 0.475], ["O", "2a", 0.4324, 0.8507, 0.3099], ["N", "2a", 0.2017, 0.4699, 0.6727], ["Br", "2a", 0.3726, 0.7654, 0.0792]], "relaxed_in": "r²SCAN+rVV10", "starting_structure": "a measured one from the Crystallography Open Database"}, "values": {"electron_mass_mₑ": 3.2, "electron_masses_by_direction_mₑ": {"at 3° from a": 1.8, "along b": 3.9, "at 3° from the normal to the ab plane": 6.9}, "electron_density_of_states_mass_mₑ": 2.7, "effective_density_of_conduction_states_at_300_K_per_cm3": 1.1e+20, "conduction_bottom_at": "zone-boundary point k = (0.5, 0, 0)", "distance_to_the_next_conduction_band_eV": 0.0, "hole_mass_mₑ": 12, "hole_masses_by_direction_mₑ": {"along b": 6.3, "along a": 15, "normal to the ab plane": "over 50"}, "hole_density_of_states_mass_mₑ": 7.4, "effective_density_of_valence_states_at_300_K_per_cm3": 5.1e+20, "valence_top_at": "zone-boundary point k = (0, 0, 0.5)", "distance_to_the_next_valence_band_eV": 0.0}, "ground_state": {"method": "r²SCAN+rVV10", "program": "dft", "energy_above_hull_meV_per_atom": 192, "magnetic_order": "none"}, "notes_on_the_results": {"notes": ["Holes, whose edge lies at the zone-boundary point k = (0, 0, 0.5): 6.26 mₑ along b, 14.7 along a and 67 normal to the ab plane, with a harmonic mean of 12.4. Their density-of-states mass, with all bands and valleys, is 7.43 mₑ. At the edge's own wavevector, the next band lies 0.13 eV lower. Among the states within 0.1 eV of the edge, that vertical distance falls to zero."], "on_the_method": {"known_error": "We have no test on crystals of molecules or on bands as narrow as its electrons' and holes', whose masses depend strongly on the functional, and whose real carriers often hop as small polarons."}}, "run_times": {"this_property": ["r²SCAN+rVV10 single point with band energies, 5 runs (74 atoms, 16 k-points): from 30 s (bands at 30 k-points) to 4.1 min (bands at 320 k-points) on 16 vCPUs (Intel Xeon), summing to 11 min.", "BoltzTraP2, band interpolation and Boltzmann transport (74 atoms, 8 bands, 270 irreducible k-points): 4 s on 4 vCPUs (AMD EPYC).", "Together these used 3.0 vCPU-hours."]}}